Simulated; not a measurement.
{"formula": "MgCd2Se2S", "space_group": "Cmc2_1", "property": "point defect", "of": {"defect": "In on Cd's site"}, "method": {"name": "HSE06 supercell at one k-point, with the atoms held where r²SCAN+rVV10 left them after a search in PBEsol, and corrected for its size", "program": "VASP 6.6.1, with our DFT code for the band gap and the permittivities, and pydefect 0.10.1 for the correction"}, "notes": ["Charges from +1 to −1 were calculated, in a supercell of 48 atoms whose images lie 10.0 Å apart. There, at one mean-value k-point, away from Γ, VASP relaxed twelve defect structures with PBEsol, and then, with r²SCAN+rVV10, the best at each charge that the defect held. A relaxation stops, often at its first step in the second functional, once it is predicted to gain under 4 meV more in the first or 8 meV in the second, and that gain is counted. One that runs out of steps may have up to 50 meV left. The size correction (after Kumagai and Oba) uses a static permittivity of 8.1 to 8.7 by axis.", "Only the nearest neighbours are listed, so longer bonds may be left out.", "The remaining notes are on the crystal's structure and ground state.", "The gap in r²SCAN+rVV10 is typically 20 to 30% too narrow, by our tests."], "caution": "Some of these results are doubtful; see the notes after them.", "structure": {"cell": {"a": 12.679, "b": 7.286, "c": 6.844}, "sites": [["Mg", "4a", 0, 0.153, 0], ["Cd", "8b", 0.1608, 0.3266, 0.4818], ["Se", "8b", 0.1607, 0.327, 0.869], ["S", "4a", 0, 0.1538, 0.3571]], "relaxed_in": "r²SCAN+rVV10", "starting_structure": "a calculated one from the Alexandria database"}, "values": {"host_band_gap_eV": 2.46, "stable_charges": [1, 0], "further_charges_may_be_stable": true, "transition_levels": [{"charges": "+1/0", "above_valence_band_eV": 2.43, "below_conduction_band_eV": 0.04, "kind": "shallow donor"}]}, "ground_state": {"method": "r²SCAN+rVV10", "program": "our DFT code", "energy_above_hull_meV_per_atom": 42, "magnetic_order": "none"}, "notes_on_the_results": {"notes": ["VASP then ran HSE06 on four of the defect's structures and on the perfect cell, with the atoms held. Those are the states that were stable in r²SCAN or might become so, and the hybrid hasn't tested any other charge. The valence-band top is the perfect cell's highest level, moved by r²SCAN's step from its k-point to the true top, and the gap of 2.5 eV is HSE06's by our DFT code.", "As the Fermi level rises through the gap, the defect's charge goes from +1 to 0. (+1/0) is shallow: no deeper state of its electron was found, and a hydrogen-like model with a calculated band mass of 0.18 free-electron masses binds it by roughly 0.036 eV. No negative state was found to be stable in the gap (but no starting structure put a second electron into the first one's distortion).", "Counting from the valence-band top, the study from r²SCAN+rVV10's energies, in the same gap, has (+1/0) at 2.31 eV. That study's energy at a charge of 0 isn't plain r²SCAN's, whose self-interaction tends to spread a carrier. The trapped electron's energy is taken from its orbital, as calculated in the same structure without that carrier. Not all of that study's levels are settled.", "At a charge of +1, it has 1 S at 2.49 Å and 3 Se at 2.58 Å, where Cd had 1 S at 2.54 Å and 3 Se at 2.64 Å.", "A shallow level's depth isn't the hybrid's own, since the model takes its mass and permittivity from the study in r²SCAN. HSE06 often makes so wide a gap too narrow, by a few tenths of an eV or, in the widest, by over 2 eV, so levels may lie further from one edge or both than is given, and one just inside the true gap may be missed."], "on_the_method": {"known_error": "Twenty donors' levels were 0.13 eV from measured ones on average, but the eight deeper than 0.1 eV were 0.3 off and the worst 1.2."}}, "run_times": {"this_property": ["Our DFT code, r²SCAN single point, 2 runs (12 atoms): 14 s (36 k-points) and 30 s (120 k-points) on 4 vCPUs (AMD EPYC).", "Our DFT code, r²SCAN single point with band energies, 2 runs (12 atoms, 36 k-points): 13 s (bands at 4 k-points) and 38 s (bands at 55 k-points) on 4 vCPUs (AMD EPYC).", "Our DFT code, HSE06 single point with band energies (12 atoms, 36 k-points, bands at 1 k-point): 86 s on 16 vCPUs (AMD EPYC).", "Our DFT code, r²SCAN single point with band energies (12 atoms, 64 k-points, bands at 4 k-points): 12 s on 4 vCPUs (AMD EPYC 9R45).", "Our DFT code, r²SCAN DFPT Γ-point phonons, permittivity and Born charges with their ground state (12 atoms, 60 k-points, 5×5×5 k-mesh for the density and further k-points of its own for the field's response): 7.2 min on 4 vCPUs (Intel Xeon 6975P-C).", "pydefect, finite-size charge corrections, 19 runs: 2 to 5 s each on 4 vCPUs, summing to 49 s.", "Its runs, timed or not, include those on the perfect crystal, and the semilocal search for the defect's structures."]}}